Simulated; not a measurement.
{"formula": "Fe2O3", "space_group": "R-3c", "property": "the elastic constants, and the bulk, shear and Young's moduli, in HSE06+D3", "method": {"name": "small strains in HSE06, starting from the crystal as relaxed in HSE06+D3", "program": "dft", "run_in": "HSE06+D3", "as_run": ["The DFT code strained the relaxed crystal in HSE06+D3. Its stresses aren't corrected for its coarse k-mesh, since we make no such correction for a magnetic insulator."], "in_general": "The crystal is relaxed in HSE06, with D3 dispersion if its ground state is in HSE06+D3 or has layers, chains or molecules, and strained slightly along each independent direction, in its magnetic order. Each cell's atoms are relaxed on a coarse k-mesh, and r²SCAN's change of stress on a fine one corrects for that, except in magnetic, correlated or nearly gapless insulators. The moduli are Hill's means at 0 K. The DFT code relaxes the crystal and each strained cell's atoms, and gives the stresses. Our own scripts combine them and fit the constants."}, "notes": ["The DFT code strained the relaxed crystal in HSE06+D3. Its stresses aren't corrected for its coarse k-mesh, since we make no such correction for a magnetic insulator."], "values": {"bulk_modulus_in_HSE06+D3_in_GPa": 227, "shear_modulus_in_HSE06+D3_in_GPa": 97, "Young's_modulus_in_HSE06+D3_in_GPa": 254}, "structure": {"cell": {"a": 5.008, "c": 13.677}, "sites": [["Fe", "12c", 0, 0, 0.1447], ["O", "18e", 0.3061, 0, 0.25]], "relaxed_in": "HSE06+D3", "starting_structure": "a measured one from the Crystallography Open Database"}, "notes_on_the_results": {"notes": ["Elastic constants in GPa (atoms relaxed under strains of about 1%, x along a and y in the plane of a and b): C₁₁ = 379, C₁₂ = 181, C₁₃ = 148, C₃₃ = 334, C₄₄ = 92.7, C₁₄ = 14.8.", "A polycrystal, by Hill's mean: bulk modulus 227 GPa, shear modulus 96.7 GPa, Young's modulus 254 GPa, Poisson's ratio 0.31."]}, "run_times": {"this_calculation": ["HSE06+D3 relaxation in a fixed cell for the elastic constants, 5 runs (10 atoms, 4×4×4 k-mesh, spin-polarised): from 18 s (2 steps) to 34 s (4 steps) on 16 vCPUs, summing to 2.2 min."]}}